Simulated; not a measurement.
{"material": "Si₀.₂₅Ge₀.₇₅/Si₀.₁₂₅Ge₀.₈₄₃₇₅Sn₀.₀₃₁₂₅ on Si₀.₂₅Ge₀.₇₅(001)", "family": "junctions of silicon, germanium and tin", "design": {"substrate": "Si0.25Ge0.75", "face": "001", "first": "Si0.25Ge0.75", "second": "Si0.125Ge0.84375Sn0.03125"}, "junction": "Si₀.₂₅Ge₀.₇₅/Si₀.₁₂₅Ge₀.₈₄₃₇₅Sn₀.₀₃₁₂₅ on Si₀.₂₅Ge₀.₇₅(001)", "substrate": "Si0.25Ge0.75", "face": "001", "method": "VASP. Each layer is strained to the substrate's lattice and relaxed in r²SCAN+rVV10. Its band edges are HSE06's, plus the shift that spin–orbit coupling gives the valence edge in r²SCAN. A superlattice of the two, relaxed in r²SCAN, lines them up. An alloy's conduction edge is the centre of its lowest unfolded valley. Its valence edge comes from the centre of its cell's three top levels, split again by the standard three-band formula, with its parents' calculated splitting under this strain and the cell's own strength of spin–orbit coupling.", "check_against_measurements": {"summary": "Against 19 measured junctions on (001), the barrier for holes missed by 0.10 eV on average, which passed narrowly. Most were measured by only one laboratory each, 17 have pure silicon as one side, and only three differ in tin, by up to 10%. The four barriers for electrons all join silicon to alloys with at most 35% germanium, so those in germanium-rich or tin alloys are unchecked, as are junctions of germanium with its tin alloys, the (110) face and the gaps.", "properties": {"barrier for holes": {"bar": "met", "least_change_taken_as_resolved": "0.2 eV"}, "barrier for electrons": {"bar": "missed, with only four measured junctions against the six needed, though those were 0.05 eV off on average", "least_change_taken_as_resolved": "0.2 eV"}}}, "limits": "The atoms are at rest and the interfaces abrupt. Each layer is taken as coherent and uniform, whether or not it could be grown so. This method's gaps are mostly too small, by up to about 0.3 eV in cubic III–V compounds, 0.5 in cubic II–VI ones and 0.9 in ZnO, so it can close a narrow gap that is really open. Against the centre of the top levels in cells of 256 atoms, in r²SCAN without spin–orbit coupling, an alloy's valence edge was mostly within 0.04 eV, but up to 0.12 too low in alloys of very unlike anions, whose highest, partly localised level lay up to 0.18 above it. The small cell also mixes the valleys, so the conduction edge can lie 0.3 eV above the cell's lowest level, and is then uncertain by about 0.1.", "definition": "A barrier is the step in energy that a carrier meets in passing from the first layer into the second, as the mean of the superlattice's two interfaces. For electrons it is the second layer's conduction edge less the first's, and for holes the first layer's valence edge less the second's.", "barriers_eV": {"HSE06": {"electrons": 0.045, "holes": -0.186}, "HSE06 with spin–orbit coupling": {"electrons": 0.045, "holes": -0.202}}, "alignment_as_calculated": "of type II, with electrons in the first layer and holes in the second, whose edges lie 0.72 eV apart, though its smaller barrier is near enough to zero for the method's error to change the type", "first_layer": {"material": "Si0.25Ge0.75", "cell": "one special quasirandom structure of 32 atoms", "unstrained_a_by_Vegards_law_A": 5.596, "mean_strain_in_plane_percent": 0.0, "strain_along_growth_axis_percent": -0.19, "mean_tensile_stress_in_plane_GPa": 0.2, "mean_bond_lengths_A": {"Ge–Ge": 2.441, "Si–Ge": 2.403, "Si–Si": 2.367}, "band_gap_eV": {"HSE06": 1.003, "HSE06 with spin–orbit coupling": 0.925}, "HSE06_valleys_above_conduction_edge_eV": {"Δ": [0.05, 0.04, 0.0], "X": [0.18, 0.15, 0.09], "L": [0.11, 0.12, 0.1, 0.13], "Γ": [0.69]}, "splitting_of_top_two_valence_bands_from_its_parents_under_this_strain_eV": 0.0, "small_cells_own_highest_level_above_the_valence_edge_eV": 0.003, "structure_before_relaxing": {"cell_A": [[7.914, 0.0, 0.0], [0.0, 7.914, 0.0], [0.0, 0.0, 11.192]], "symbols": ["Ge", "Ge", "Ge", "Ge", "Si", "Ge", "Ge", "Ge", "Ge", "Ge", "Ge", "Ge", "Si", "Si", "Ge", "Ge", "Ge", "Ge", "Ge", "Si", "Ge", "Ge", "Ge", "Ge", "Ge", "Ge", "Si", "Ge", "Si", "Ge", "Si", "Si"], "positions_A": [[0.0, 0.0, 0.7], [1.978, 0.0, 2.098], [1.978, 1.978, 3.498], [0.0, 1.978, 4.896], [0.0, 0.0, 6.296], [1.978, 0.0, 7.694], [1.978, 1.978, 9.094], [0.0, 1.978, 10.492], [0.0, 3.957, 0.7], [1.978, 3.957, 2.098], [1.978, 5.935, 3.498], [0.0, 5.935, 4.896], [0.0, 3.957, 6.296], [1.978, 3.957, 7.694], [1.978, 5.935, 9.094], [0.0, 5.935, 10.492], [3.957, 0.0, 0.7], [5.935, 0.0, 2.098], [5.935, 1.978, 3.498], [3.957, 1.978, 4.896], [3.957, 0.0, 6.296], [5.935, 0.0, 7.694], [5.935, 1.978, 9.094], [3.957, 1.978, 10.492], [3.957, 3.957, 0.7], [5.935, 3.957, 2.098], [5.935, 5.935, 3.498], [3.957, 5.935, 4.896], [3.957, 3.957, 6.296], [5.935, 3.957, 7.694], [5.935, 5.935, 9.094], [3.957, 5.935, 10.492]]}, "structure_after_relaxing": {"cell_A": [[7.914, 0.0, 0.0], [0.0, 7.914, 0.0], [0.0, 0.0, 11.171]], "symbols": ["Ge", "Ge", "Ge", "Ge", "Si", "Ge", "Ge", "Ge", "Ge", "Ge", "Ge", "Ge", "Si", "Si", "Ge", "Ge", "Ge", "Ge", "Ge", "Si", "Ge", "Ge", "Ge", "Ge", "Ge", "Ge", "Si", "Ge", "Si", "Ge", "Si", "Si"], "positions_A": [[-0.004, -0.005, 0.7], [1.989, -0.004, 2.1], [2.006, 1.983, 3.525], [-0.0, 1.983, 4.945], [-0.008, -0.012, 6.29], [1.959, -0.006, 7.651], [1.974, 2.008, 9.035], [-0.0, 1.987, 10.468], [-0.008, 3.963, 0.706], [1.984, 3.962, 2.094], [1.974, 5.932, 3.51], [-0.024, 5.93, 4.917], [0.017, 3.968, 6.311], [1.984, 3.962, 7.631], [2.005, 5.904, 9.051], [-0.023, 5.928, 10.438], [3.963, -0.035, 0.668], [5.927, -0.027, 2.13], [5.909, 1.987, 3.533], [3.957, 2.009, 4.921], [3.965, 0.02, 6.262], [5.955, -0.028, 7.68], [5.94, 1.983, 9.057], [3.958, 1.982, 10.46], [3.967, 3.992, 0.674], [5.931, 3.985, 2.125], [5.938, 5.928, 3.517], [3.979, 5.905, 4.894], [3.938, 3.94, 6.284], [5.928, 3.983, 7.657], [5.91, 5.93, 9.072], [3.979, 5.932, 10.431]]}}, "second_layer": {"material": "Si0.125Ge0.84375Sn0.03125", "cell": "one special quasirandom structure of 32 atoms", "unstrained_a_by_Vegards_law_A": 5.651, "mean_strain_in_plane_percent": -0.97, "strain_along_growth_axis_percent": 0.64, "mean_tensile_stress_in_plane_GPa": -1.4, "mean_bond_lengths_A": {"Ge–Ge": 2.439, "Ge–Sn": 2.558, "Si–Ge": 2.402, "Si–Si": 2.374}, "band_gap_eV": {"HSE06": 0.862, "HSE06 with spin–orbit coupling": 0.768}, "HSE06_valleys_above_conduction_edge_eV": {"L": [0.02, 0.0, 0.0, 0.01], "Δ": [0.03, 0.03, 0.16], "X": [0.18, 0.15, 0.24], "Γ": [0.33]}, "splitting_of_top_two_valence_bands_from_its_parents_under_this_strain_eV": 0.079, "small_cells_own_highest_level_above_the_valence_edge_eV": 0.004, "structure_before_relaxing": {"cell_A": [[7.914, 0.0, 0.0], [0.0, 7.914, 0.0], [0.0, 0.0, 11.406]], "symbols": ["Si", "Ge", "Ge", "Ge", "Si", "Ge", "Si", "Ge", "Sn", "Ge", "Ge", "Ge", "Ge", "Ge", "Ge", "Ge", "Ge", "Ge", "Ge", "Ge", "Ge", "Ge", "Ge", "Si", "Ge", "Ge", "Ge", "Ge", "Ge", "Ge", "Ge", "Ge"], "positions_A": [[0.0, 0.0, 0.713], [1.978, 0.0, 2.139], [1.978, 1.978, 3.564], [0.0, 1.978, 4.99], [0.0, 0.0, 6.416], [1.978, 0.0, 7.842], [1.978, 1.978, 9.268], [0.0, 1.978, 10.693], [0.0, 3.957, 0.713], [1.978, 3.957, 2.139], [1.978, 5.935, 3.564], [0.0, 5.935, 4.99], [0.0, 3.957, 6.416], [1.978, 3.957, 7.842], [1.978, 5.935, 9.268], [0.0, 5.935, 10.693], [3.957, 0.0, 0.713], [5.935, 0.0, 2.139], [5.935, 1.978, 3.564], [3.957, 1.978, 4.99], [3.957, 0.0, 6.416], [5.935, 0.0, 7.842], [5.935, 1.978, 9.268], [3.957, 1.978, 10.693], [3.957, 3.957, 0.713], [5.935, 3.957, 2.139], [5.935, 5.935, 3.564], [3.957, 5.935, 4.99], [3.957, 3.957, 6.416], [5.935, 3.957, 7.842], [5.935, 5.935, 9.268], [3.957, 5.935, 10.693]]}, "structure_after_relaxing": {"cell_A": [[7.914, 0.0, 0.0], [0.0, 7.914, 0.0], [0.0, 0.0, 11.375]], "symbols": ["Si", "Ge", "Ge", "Ge", "Si", "Ge", "Si", "Ge", "Sn", "Ge", "Ge", "Ge", "Ge", "Ge", "Ge", "Ge", "Ge", "Ge", "Ge", "Ge", "Ge", "Ge", "Ge", "Si", "Ge", "Ge", "Ge", "Ge", "Ge", "Ge", "Ge", "Ge"], "positions_A": [[0.003, 0.007, 0.692], [1.954, 0.004, 2.097], [1.986, 1.952, 3.576], [0.001, 1.95, 5.0], [0.006, 0.008, 6.41], [1.971, 0.032, 7.806], [2.011, 1.954, 9.242], [0.028, 1.868, 10.586], [0.002, 3.953, 0.705], [2.063, 3.953, 2.213], [1.99, 5.962, 3.571], [0.005, 5.963, 5.006], [0.007, 3.948, 6.41], [1.979, 3.926, 7.856], [1.987, 5.959, 9.22], [-0.001, 6.049, 10.609], [3.952, 0.03, 0.682], [5.959, 0.009, 2.092], [5.928, 1.952, 3.577], [3.957, 1.955, 4.993], [3.953, 0.004, 6.408], [5.946, 0.007, 7.78], [5.902, 1.956, 9.242], [3.931, 1.971, 10.638], [3.951, 3.924, 0.691], [5.848, 3.949, 2.206], [5.924, 5.961, 3.571], [3.953, 5.958, 4.999], [3.952, 3.952, 6.404], [5.937, 3.952, 7.83], [5.926, 5.96, 9.218], [3.956, 5.939, 10.662]]}}, "superlattice_before_relaxing": {"cell_A": [[7.914, 0.0, 0.0], [0.0, 7.914, 0.0], [0.0, 0.0, 33.819]], "symbols": ["Ge", "Ge", "Ge", "Ge", "Si", "Ge", "Ge", "Ge", "Ge", "Ge", "Ge", "Ge", "Si", "Si", "Ge", "Ge", "Ge", "Ge", "Ge", "Si", "Ge", "Ge", "Ge", "Ge", "Ge", "Ge", "Si", "Ge", "Si", "Ge", "Si", "Si", "Ge", "Ge", "Ge", "Ge", "Ge", "Ge", "Ge", "Ge", "Ge", "Ge", "Ge", "Si", "Ge", "Ge", "Si", "Ge", "Si", "Ge", "Ge", "Ge", "Si", "Ge", "Si", "Ge", "Sn", "Ge", "Ge", "Ge", "Ge", "Ge", "Ge", "Ge", "Ge", "Ge", "Ge", "Ge", "Ge", "Ge", "Ge", "Si", "Ge", "Ge", "Ge", "Ge", "Ge", "Ge", "Ge", "Ge", "Si", "Ge", "Ge", "Ge", "Sn", "Ge", "Ge", "Ge", "Ge", "Ge", "Ge", "Ge", "Ge", "Ge", "Ge", "Ge"], "positions_A": [[7.91, 7.909, 0.7], [1.989, 7.91, 2.1], [2.006, 1.983, 3.525], [7.913, 1.983, 4.945], [7.906, 7.902, 6.29], [1.959, 7.908, 7.651], [1.974, 2.008, 9.035], [7.914, 1.987, 10.468], [7.906, 3.963, 0.706], [1.984, 3.962, 2.094], [1.974, 5.932, 3.51], [7.89, 5.93, 4.917], [0.017, 3.968, 6.311], [1.984, 3.962, 7.631], [2.005, 5.904, 9.051], [7.891, 5.928, 10.438], [3.963, 7.879, 0.668], [5.927, 7.887, 2.13], [5.909, 1.987, 3.533], [3.957, 2.009, 4.921], [3.965, 0.02, 6.262], [5.955, 7.886, 7.68], [5.94, 1.983, 9.057], [3.958, 1.982, 10.46], [3.967, 3.992, 0.674], [5.931, 3.985, 2.125], [5.938, 5.928, 3.517], [3.979, 5.905, 4.894], [3.938, 3.94, 6.284], [5.928, 3.983, 7.657], [5.91, 5.93, 9.072], [3.979, 5.932, 10.431], [7.91, 7.909, 11.871], [1.989, 7.91, 13.271], [2.006, 1.983, 14.697], [7.913, 1.983, 16.116], [7.906, 3.963, 11.877], [1.984, 3.962, 13.265], [1.974, 5.932, 14.682], [7.89, 5.93, 16.088], [3.963, 7.879, 11.839], [5.927, 7.887, 13.302], [5.909, 1.987, 14.704], [3.957, 2.009, 16.092], [3.967, 3.992, 11.845], [5.931, 3.985, 13.297], [5.938, 5.928, 14.688], [3.979, 5.905, 16.066], [0.003, 0.007, 17.448], [1.954, 0.004, 18.854], [1.986, 1.952, 20.333], [0.001, 1.95, 21.757], [0.006, 0.008, 23.167], [1.971, 0.032, 24.563], [2.011, 1.954, 25.999], [0.028, 1.868, 27.343], [0.002, 3.953, 17.462], [2.063, 3.953, 18.97], [1.99, 5.962, 20.328], [0.005, 5.963, 21.763], [0.007, 3.948, 23.167], [1.979, 3.926, 24.613], [1.987, 5.959, 25.977], [7.913, 6.049, 27.366], [3.952, 0.03, 17.439], [5.959, 0.009, 18.849], [5.928, 1.952, 20.334], [3.957, 1.955, 21.749], [3.953, 0.004, 23.165], [5.946, 0.007, 24.537], [5.902, 1.956, 25.999], [3.931, 1.971, 27.395], [3.951, 3.924, 17.448], [5.848, 3.949, 18.963], [5.924, 5.961, 20.328], [3.953, 5.958, 21.756], [3.952, 3.952, 23.161], [5.937, 3.952, 24.587], [5.926, 5.96, 25.974], [3.956, 5.939, 27.419], [0.003, 0.007, 28.823], [1.954, 0.004, 30.229], [1.986, 1.952, 31.708], [0.001, 1.95, 33.131], [0.002, 3.953, 28.836], [2.063, 3.953, 30.344], [1.99, 5.962, 31.702], [0.005, 5.963, 33.137], [3.952, 0.03, 28.813], [5.959, 0.009, 30.223], [5.928, 1.952, 31.708], [3.957, 1.955, 33.124], [3.951, 3.924, 28.823], [5.848, 3.949, 30.338], [5.924, 5.961, 31.702], [3.953, 5.958, 33.131]]}, "superlattice_after_relaxing": {"cell_A": [[7.914, 0.0, 0.0], [0.0, 7.914, 0.0], [0.0, 0.0, 33.819]], "symbols": ["Ge", "Ge", "Ge", "Ge", "Si", "Ge", "Ge", "Ge", "Ge", "Ge", "Ge", "Ge", "Si", "Si", "Ge", "Ge", "Ge", "Ge", "Ge", "Si", "Ge", "Ge", "Ge", "Ge", "Ge", "Ge", "Si", "Ge", "Si", "Ge", "Si", "Si", "Ge", "Ge", "Ge", "Ge", "Ge", "Ge", "Ge", "Ge", "Ge", "Ge", "Ge", "Si", "Ge", "Ge", "Si", "Ge", "Si", "Ge", "Ge", "Ge", "Si", "Ge", "Si", "Ge", "Sn", "Ge", "Ge", "Ge", "Ge", "Ge", "Ge", "Ge", "Ge", "Ge", "Ge", "Ge", "Ge", "Ge", "Ge", "Si", "Ge", "Ge", "Ge", "Ge", "Ge", "Ge", "Ge", "Ge", "Si", "Ge", "Ge", "Ge", "Sn", "Ge", "Ge", "Ge", "Ge", "Ge", "Ge", "Ge", "Ge", "Ge", "Ge", "Ge"], "positions_A": [[7.901, 7.913, 0.707], [1.965, 7.922, 2.13], [1.992, 1.99, 3.548], [7.91, 1.989, 4.967], [7.905, 7.899, 6.292], [1.959, 7.906, 7.648], [1.97, 2.015, 9.021], [7.915, 1.991, 10.462], [7.905, 3.958, 0.683], [1.974, 3.951, 2.094], [1.966, 5.926, 3.508], [7.89, 5.925, 4.921], [0.016, 3.972, 6.315], [1.982, 3.963, 7.62], [2.003, 5.896, 9.039], [7.891, 5.922, 10.43], [3.966, 7.91, 0.761], [5.944, 7.891, 2.17], [5.919, 1.998, 3.549], [3.957, 2.012, 4.922], [3.965, 0.019, 6.258], [5.954, 7.884, 7.679], [5.943, 1.99, 9.046], [3.955, 1.999, 10.433], [3.963, 3.962, 0.685], [5.937, 3.983, 2.12], [5.942, 5.919, 3.524], [3.976, 5.902, 4.889], [3.937, 3.941, 6.281], [5.929, 3.986, 7.647], [5.913, 5.923, 9.062], [3.979, 5.917, 10.404], [7.912, 7.907, 11.853], [2.019, 7.905, 13.214], [2.035, 1.953, 14.661], [7.918, 1.86, 16.012], [7.906, 3.963, 11.881], [1.988, 3.965, 13.272], [1.999, 5.961, 14.661], [7.883, 6.056, 16.001], [3.96, 7.878, 11.765], [5.896, 7.886, 13.234], [5.887, 1.95, 14.668], [3.961, 1.974, 16.098], [3.968, 3.995, 11.843], [5.929, 3.984, 13.304], [5.917, 5.964, 14.653], [3.99, 5.937, 16.079], [-0.004, -0.002, 17.482], [1.954, -0.003, 18.876], [1.984, 1.952, 20.345], [0.006, 1.949, 21.777], [0.009, 0.009, 23.183], [1.968, 0.033, 24.576], [2.009, 1.955, 26.004], [0.03, 1.872, 27.348], [-0.004, 3.961, 17.479], [2.06, 3.959, 18.987], [1.989, 5.961, 20.353], [0.01, 5.962, 21.791], [0.009, 3.946, 23.186], [1.98, 3.925, 24.626], [1.984, 5.959, 25.983], [7.914, 6.045, 27.375], [3.965, 0.022, 17.483], [5.964, 0.003, 18.893], [5.933, 1.952, 20.364], [3.954, 1.955, 21.766], [3.951, 0.005, 23.183], [5.949, 0.007, 24.549], [5.904, 1.956, 26.006], [3.929, 1.969, 27.389], [3.968, 3.932, 17.497], [5.86, 3.953, 19.006], [5.929, 5.961, 20.368], [3.951, 5.957, 21.78], [3.951, 3.95, 23.177], [5.938, 3.951, 24.598], [5.928, 5.959, 25.982], [3.954, 5.941, 27.416], [0.005, 0.01, 28.82], [1.955, 0.008, 30.224], [1.995, 1.948, 31.712], [-0.013, 1.973, 33.097], [0.004, 3.951, 28.85], [2.076, 3.949, 30.345], [2.0, 5.966, 31.69], [-0.006, 5.941, 33.082], [3.948, 0.033, 28.805], [5.956, 0.012, 30.205], [5.914, 1.949, 31.691], [3.965, 1.94, 33.138], [3.945, 3.921, 28.806], [5.832, 3.945, 30.323], [5.911, 5.964, 31.671], [3.96, 5.975, 33.123]]}, "run_times": ["r²SCAN+rVV10 relaxation of a strained layer in VASP, 2 runs (32 atoms): 1,491 to 1,779 s each on 16 vCPUs (AMD EPYC).", "r²SCAN and HSE06 levels of a strained layer in VASP, 2 runs (32 atoms): 2,788 to 3,359 s each on 16 vCPUs (AMD EPYC).", "r²SCAN levels of a strained layer, without and with spin–orbit coupling, in VASP, 2 runs (32 atoms): 682 to 1,039 s each on 16 vCPUs (AMD EPYC, Intel Xeon).", "r²SCAN relaxation of the superlattice in VASP (96 atoms): 1,765 s on 60 vCPUs (AMD EPYC)."]}